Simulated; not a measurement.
{"material": "amorphous As₄₅Ge₂₅Se₃₀", "family": "selector and phase-change alloys", "design": {"base": "As", "second": "Se", "second_percent": 30, "third": "Ge", "third_percent": 25, "fourth": null, "fourth_percent": 0}, "nominal_atomic_percent": {"As": 45.0, "Ge": 25.0, "Se": 30.0}, "method": "A learned potential (a NEP) cooled 6 melts of about 99 atoms (starting temperature 1200 K) at 0.7 K/ps, under 0.3 GPa, and another, PET-MAD, annealed them. r²SCAN+rVV10 then relaxed each glass's atoms and volume at 0 K. The melts were cooled under a load, which was chosen to bring six trial glasses near their measured densities. So fast a quench leaves more disorder than a real glass has, and the composition may really crystallise or unmix. The cells were relaxed in r²SCAN+rVV10 at one k-point, without spin, first by VASP and then more tightly by our DFT code, which moved a cell's atoms by up to 0.04 Å. The density, the neighbours, the spectrum and HSE06's levels are our DFT code's, of the cells as it left them. The moduli, the formation energy and any dielectric constant are VASP's, of the cells as VASP had left them. A cell counts as relaxed if no force is over 0.15 eV/Å. A learned potential proposes how the ions follow a strain or a field, and directions in which it slides are pinned. That can leave one cell's modulus a fifth too high. The moduli are Voigt's averages, an upper bound. Neighbours are counted within 0.4 Å of the sum of their covalent radii but not across four-membered rings, and their means are over the atoms. The mean bond length averages each kind of bond's median. The formation energy is from the elements' crystals and molecules, whose runs had their own cutoff and k-meshes, with no correction. The electrons' responses are plain r²SCAN's. The spectrum is our DFT code's, of independent electrons on a 2×2×2 mesh, with the empty bands raised by HSE06's shift. Tauc's line is fitted where α is 100,000 to 400,000 per cm. The index is at 1550 nm, from that spectrum alone. The index leaves out the defects' absorption, below the Tauc gap or under 0.25 eV in r²SCAN. From that cut up to the foot of the range of Tauc's fit, or to 0.2 eV above the cut if that is higher, ε₂ is capped by a curve of Tauc's form, (1 − cut/E)², which is scaled to meet the spectrum there, so that ε₂ falls to zero with no step. That shape is a choice. The index's standard error holds the cut and the cap still. A nearly gapless cell's index can be a fifth from the others'. In plain r²SCAN the mean gap of the cells is 0.47 eV at Γ, but 0.27 eV on the spectrum's mesh, so a gap at Γ can overstate a cell's band gap.", "check_against_measurements": {"summary": "Against measurements on chalcogenide films and glasses, this method's mean error, and its root-mean-square error in a change, were: density 3% low and 4% (32 cases, and 1 with no value); Young's modulus 14% low and 20% (32 cases); index 7% high and 11% (18 cases); dielectric constant κ 4% high and 24% (8 cases, and 2 with no value); Tauc gap 22% low and 29% (27 cases). Over amorphous materials of all sorts, they were 1% high and 2% for 50 bond lengths, and 1% high and 13% for 53 coordination numbers. Between like materials the Tauc gap did no better than predicting no change. There were too few cases to judge dielectric constant κ. No formation energy or thermal conductivity was compared. The check didn't have the cap on the spectrum, or our DFT code's relaxation, spectra and levels, so the errors with those are untested.", "properties": {"density": {"bar": "met", "least_change_taken_as_resolved": "10%"}, "Young's modulus": {"bar": "missed, with an error in a change of 20%, against a bar of 13% and 44% for predicting no change", "least_change_taken_as_resolved": "22%"}, "refractive index": {"bar": "missed, with an error in a change of 11%, against a bar of 3.5% and 22% for predicting no change", "least_change_taken_as_resolved": "13%"}, "mean bond length": {"bar": "missed, with an error in a change of 2.7% among films, against a bar of 2% and 22% for predicting no change", "least_change_taken_as_resolved": "4%"}, "mean coordination number": {"bar": "missed, with an error in a change of 13% (15% among films), against a bar of 10% and 69% for predicting no change", "least_change_taken_as_resolved": "17%"}}, "failed": {"Tauc gap, between like materials": "an error in a change of 29%, against a bar of 9% and 24% for predicting no change"}}, "density_g_per_cm3": {"mean": 4.71, "standard_error": 0.024, "cells": 6}, "youngs_modulus_gpa": null, "refractive_index": {"mean": 3.394, "standard_error": 0.031, "cells": 6}, "tauc_gap_ev": {"mean": 0.987, "standard_error": 0.038, "cells": 6}, "mean_coordination": {"mean": 2.946, "standard_error": 0.003, "cells": 6}, "mean_bond_length_angstrom": {"mean": 2.45, "standard_error": 0.002, "cells": 6}, "formation_energy_ev_per_atom": {"mean": -0.022, "standard_error": 0.003, "cells": 6}, "reuss_lower_bound_on_youngs_modulus_gpa": null, "neighbours": {"As": {"As": {"number": 1.813, "median_distance_angstrom": 2.482}, "Ge": {"number": 0.896, "median_distance_angstrom": 2.481}, "Se": {"number": 0.31, "median_distance_angstrom": 2.409}}, "Ge": {"As": {"number": 1.611, "median_distance_angstrom": 2.481}, "Ge": {"number": 0.295, "median_distance_angstrom": 2.529}, "Se": {"number": 1.946, "median_distance_angstrom": 2.403}}, "Se": {"As": {"number": 0.464, "median_distance_angstrom": 2.409}, "Ge": {"number": 1.62, "median_distance_angstrom": 2.403}}}, "spectrum": {"note": "Near and below the gap it includes the defect states that so fast a quench leaves. There one cell's transition can dominate, and so coarse a mesh can exaggerate it. Points that those lowest transitions dominate are left out.", "photon_energy_ev": [1.0, 1.5, 2.0, 2.5, 3.0, 3.5, 4.0], "epsilon_2": [1.944, 3.658, 5.749, 8.134, 10.058, 11.386, 12.093]}, "each_cells_hse06_gap_between_levels_at_gamma_ev": [1.039, 0.521, 0.757, 0.396, 0.665, 0.846], "hse06_shift_of_the_spectrum_ev": 0.355, "each_cells_refractive_index": [3.395, 3.383, 3.425, 3.505, 3.268, 3.383], "notes_on_the_results": {"why_null": "Values of youngs_modulus_gpa and reuss_lower_bound_on_youngs_modulus_gpa that aren't known to be sound are left out.", "remarks": ["Cell 1 gave no response to a field. As VASP had left it, its Born charges missed their sum rule by over 0.1 e an atom, as a stalled run's can, and it is left out.", "Cell 2 gave no response to a field. As VASP had left it, its gap in r²SCAN is under 0.25 eV, which is too narrow for a finite field.", "Cell 3 gave no response to a field. As VASP had left it, its gap in r²SCAN is under 0.25 eV on the spectrum's finer mesh, which is too narrow for a finite field, and its response is left out.", "Cell 4 gave no response to a field. As VASP had left it, its gap in r²SCAN is under 0.25 eV, which is too narrow for a finite field.", "HSE06's highest filled and lowest empty levels at Γ may be a defect's.", "HSE06's shift is how much further apart it puts the six levels on each side of the gap, on average, than r²SCAN does.", "Tauc's line is fitted to the cells' mean r²SCAN spectrum of independent electrons, raised by HSE06's shift, where α is 100,000 to 400,000 cm⁻¹.", "The cells that have a spectrum have a mean density of 4.710 g/cm³.", "The index depends on the place and the shape of its cut. With a linear ramp from 0.2 eV below the cut to 0.2 eV above it, in place of the cap, it would be 3.514."]}, "run_times": ["melt and quench on a learned NEP in LAMMPS, and an anneal on PET-MAD-S 1.6, 6 runs (97 to 101 atoms): 1,034 to 1,129 s each on 4 vCPUs (AMD EPYC).", "r²SCAN+rVV10 relaxation in our DFT code, 6 runs (97 to 101 atoms): 45 to 99 s each on 8 vCPUs (AMD EPYC, Intel Xeon).", "r²SCAN optical spectrum and HSE06 levels in our DFT code, 6 runs (97 to 101 atoms): 107 to 167 s each on 16 vCPUs (AMD EPYC)."]}